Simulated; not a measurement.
{"formula": "K2AmCl6", "space_group": "P2_1/c", "property": "Bader charges", "method": {"name": "r²SCAN+rVV10, with Bader's analysis of the density", "program": "our DFT code", "known_error": "In our tests on over 100 crystals, our DFT code's and VASP's mean charges of an element differed by 0.01 e in the median, and by about 0.3 e at most, in perchlorates, where our DFT code's match a calculation with all the electrons."}, "notes": ["Sites are numbered by element in the order of the structure's list, and are given only where an element's atoms differ by 0.05 e or more.", "A Bader charge is not an oxidation state: in a salt it's usually smaller, and in an alloy it also counts how the atoms share the space.", "Our own script averages the atoms' charges, and gives any maximum of the density on a bond between two like atoms of a non-metal or metalloid to those atoms.", "The values leave out spin–orbit coupling.", "The remaining notes are on the crystal's structure and ground state.", "Nearly all the compounds of Am from which the hull is built are copies of like elements' compounds, so a missing competing phase is likelier than usual.", "A partly filled 5f shell has several states in r²SCAN, and a calculation can end in one that is up to 0.1 eV per atom above the lowest, with another gap and another ranking of the magnetic orders. In our tests against measurement, r²SCAN bound trivalent americium too weakly, by about 0.8 eV for each Am atom, and tetravalent by 0.4. So it can make americium divalent where it really isn't.", "r²SCAN puts the filled 5f levels of americium too high and the empty ones too low, so the real gap may be much wider than r²SCAN's, as it was by 1.5 to 2 eV in our tests of three dioxides.", "r²SCAN+rVV10 can choose the wrong magnetic order, or give one to a crystal that really has none."], "caution": "The crystal's structure or ground state is in some doubt; see the notes after the results.", "values": {"mean_charges_e": {"K": 0.87, "Am": 2.13, "Cl": -0.64}, "charges_of_unlike_sites_e": {"Cl1": -0.61, "Cl2": -0.68, "Cl3": -0.64}, "mean_basin_volumes_Å3": {"K": 20.9, "Am": 17.6, "Cl": 33.9}}, "structure": {"cell": {"a": 6.797, "b": 8.009, "c": 11.671, "beta": 123.57}, "sites": [["K", "4e", 0.2787, 0.0902, 0.7398], ["Am", "2a", 0, 0, 0], ["Cl", "4e", 0.1668, 0.0257, 0.2575], ["Cl", "4e", 0.2141, 0.7105, 0.0467], ["Cl", "4e", 0.3577, 0.1725, 0.0424]], "relaxed_in": "r²SCAN+rVV10", "starting_structure": "a guess, made by putting other elements into another crystal's structure, with its cell estimated from like compounds, by learned potentials and a fit to DFT's volumes"}, "ground_state": {"method": "r²SCAN+rVV10", "program": "our DFT code", "energy_above_hull_meV_per_atom": 35, "magnetic_order": "ferromagnetic", "kind_of_order_is_decided_in_this_method": false}, "notes_on_the_results": {"notes": ["The remaining notes are on the crystal's structure and ground state.", "The ground state's moments on americium are the spins alone, without the orbital moments that spin–orbit coupling brings. The real moments on americium, and their order, may be quite different, or they may vanish.", "The magnetic order is undecided, since the lowest states are too close to rank with confidence.", "The gap depends on the order: in r²SCAN+rVV10 and on the same k-points, another state, with opposed spins and no net moment, has a gap that is 0.10 eV wider."]}, "run_times": {"this_property": ["Our DFT code, r²SCAN+rVV10 single point with Bader charges (18 atoms, 72 k-points, spin-polarised): 6.9 min on 16 vCPUs (Intel Xeon)."]}}